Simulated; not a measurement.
{"material": "amorphous Ga₀.₇Al₀.₃O₀.₉₁N₀.₃₉ on GaN", "family": "amorphous insulators on GaN and silicon carbide", "design": {"channel": "GaN", "host": "Ga", "guest": "Al", "share": 0.3, "nitrogen": 0.3}, "what": "one periodic stack of amorphous Ga₀.₇Al₀.₃O₀.₉₁N₀.₃₉ and GaN(0001), with two interfaces", "formula": "Al18Ga162H18N146O60", "method": "Quenched from the melt with the learned potential PET-MAD, and partly relaxed in r²SCAN with the channel's inner planes held. The barriers use this stack's line-up, HSE06 edges for the channel, and dielectric-dependent PBE0 edges for the vibrating glass. The channel is two mirrored halves, whose backs are capped with hydrogen and face each other across a gap.", "check_against_measurements": {"summary": "Barriers for holes were compared with 18 photoemission values from three groups, mostly of simple oxides on GaN. A change of insulator within one group's values was 0.63 eV off, against 1.03 eV for predicting no change, but among the metal oxides alone it was hardly better than predicting no change. Barriers for electrons failed the same check (1.6 eV off, no better than no change), and oxynitrides, the interface's own dipole and the other properties are unchecked.", "properties": {"barrier for holes": {"bar": "missed, with an error in a change of 0.63 eV, where 0.5 was allowed and predicting no change gives 1.03", "least_change_taken_as_resolved": "0.65 eV"}}, "failed": {"barrier for electrons": "an error in a change of 1.63 eV, against a bar of 0.50 and 1.60 for predicting no change"}}, "known_limit": "Against 12 measured cases on GaN and SiC, ten of this method's conduction edges were within about 0.8 eV, as often high as low. MgO's was about 3 eV too low, and that of an oxide of Al and Ti 1.5 eV too high. So a change in the barrier for electrons between insulators was no better than predicting none.", "caveats": ["By our own rule, a cell is partly crystallised if its cations' strongest Bragg peak is over half a perfect crystal's. Glassy ones have 0.15 to 0.4 of it, and some lie between.", "The hybrid's gaps of these glasses can miss those of real films by about 2 eV either way. Silica's is 9.9 eV against a measured 8.9 (Afanas'ev and Stesmans, 2000), and MgO's barriers on GaN are 2.3 eV for holes and 0.1 for electrons, against a measured 1.2 and 2.8 (Supardan and colleagues, 2019)."], "against_photoemission": "This very pair wasn't compared. In the check's Ga₂O₃ on GaN, the insulator's conduction edge over the channel's valence edge is 0.38 eV below one group's measured value, and the barrier for holes is within 0.1 eV of one group's measured value. Nitrogen moves the valence edge, and this design may miss by another amount.", "quench_ps": 13.8, "partly_crystallised": false, "strongest_bragg_peak_of_the_cations": 0.208, "barriers_ev": {"electrons": 0.633, "holes": 0.244}, "r2scan_gap_at_one_k_point_ev": 1.568, "largest_force_left_ev_angstrom": 0.111, "structure_from_learned_potential": {"lattice_angstrom": [[9.567, 5.524, 0.0], [-9.567, 5.524, 0.0], [0.0, 0.0, 48.464]], "sites_fractional": [["Ga", 0.9973, 0.4975, 0.5804], ["Ga", 0.1604, 0.834, 0.5771], ["Ga", 0.99, 0.9987, 0.5772], ["Ga", 0.162, 0.3308, 0.5784], ["Ga", 0.3267, 0.6618, 0.5778], ["Ga", 0.3281, 0.1618, 0.5793], ["Ga", 0.4926, 0.4906, 0.5809], ["Ga", 0.6606, 0.8284, 0.5794], ["Ga", 0.4973, 0.001, 0.5794], ["Ga", 0.6651, 0.334, 0.5798], ["Ga", 0.8293, 0.6637, 0.5789], ["Ga", 0.829, 0.1641, 0.58], ["N", 0.1614, 0.6661, 0.566], ["N", 0.331, 0.9981, 0.5656], ["N", 0.162, 0.1627, 0.5658], ["N", 0.329, 0.4963, 0.5651], ["N", 0.4952, 0.8325, 0.5666], ["N", 0.4965, 0.3279, 0.5663], ["N", 0.6606, 0.6611, 0.5668], ["N", 0.8228, 0.9966, 0.5651], ["N", 0.6634, 0.1665, 0.5663], ["N", 0.8309, 0.4984, 0.5661], ["N", 0.9926, 0.8316, 0.565], ["N", 0.9952, 0.3306, 0.5658], ["Ga", 0.1657, 0.6661, 0.5254], ["Ga", 0.3338, 0.0004, 0.5253], ["Ga", 0.1665, 0.1664, 0.5253], ["Ga", 0.3332, 0.4993, 0.5253], ["Ga", 0.4998, 0.8337, 0.5257], ["Ga", 0.5, 0.333, 0.5259], ["Ga", 0.6656, 0.6656, 0.526], ["Ga", 0.8315, 0.9998, 0.5252], ["Ga", 0.6666, 0.167, 0.5258], ["Ga", 0.8333, 0.4996, 0.5257], ["Ga", 0.9986, 0.8328, 0.525], ["Ga", 0.9993, 0.333, 0.5257], ["N", 0.0, 0.5, 0.5121], ["N", 0.1667, 0.8333, 0.5121], ["N", 0.0, 0.0, 0.5121], ["N", 0.1667, 0.3333, 0.5121], ["N", 0.3333, 0.6667, 0.5121], ["N", 0.3333, 0.1667, 0.5121], ["N", 0.5, 0.5, 0.5121], ["N", 0.6667, 0.8333, 0.5121], ["N", 0.5, 0.0, 0.5121], ["N", 0.6667, 0.3333, 0.5121], ["N", 0.8333, 0.6667, 0.5121], ["N", 0.8333, 0.1667, 0.5121], ["Ga", 0.0, 0.5, 0.4718], ["Ga", 0.1667, 0.8333, 0.4718], ["Ga", 0.0, 0.0, 0.4718], ["Ga", 0.1667, 0.3333, 0.4718], ["Ga", 0.3333, 0.6667, 0.4718], ["Ga", 0.3333, 0.1667, 0.4718], ["Ga", 0.5, 0.5, 0.4718], ["Ga", 0.6667, 0.8333, 0.4718], ["Ga", 0.5, 0.0, 0.4718], ["Ga", 0.6667, 0.3333, 0.4718], ["Ga", 0.8333, 0.6667, 0.4718], ["Ga", 0.8333, 0.1667, 0.4718], ["N", 0.1667, 0.6667, 0.4585], ["N", 0.3333, 1.0, 0.4585], ["N", 0.1667, 0.1667, 0.4585], ["N", 0.3333, 0.5, 0.4585], ["N", 0.5, 0.8333, 0.4585], ["N", 0.5, 0.3333, 0.4585], ["N", 0.6667, 0.6667, 0.4585], ["N", 0.8333, 1.0, 0.4585], ["N", 0.6667, 0.1667, 0.4585], ["N", 0.8333, 0.5, 0.4585], ["N", 0.0, 0.8333, 0.4585], ["N", 1.0, 0.3333, 0.4585], ["Ga", 0.1667, 0.6667, 0.4182], ["Ga", 0.3333, 1.0, 0.4182], ["Ga", 0.1667, 0.1667, 0.4182], ["Ga", 0.3333, 0.5, 0.4182], ["Ga", 0.5, 0.8333, 0.4182], ["Ga", 0.5, 0.3333, 0.4182], ["Ga", 0.6667, 0.6667, 0.4182], ["Ga", 0.8333, 1.0, 0.4182], ["Ga", 0.6667, 0.1667, 0.4182], ["Ga", 0.8333, 0.5, 0.4182], ["Ga", 0.0, 0.8333, 0.4182], ["Ga", 1.0, 0.3333, 0.4182], ["N", 0.0, 0.5, 0.405], ["N", 0.1667, 0.8333, 0.405], ["N", 0.0, 0.0, 0.405], ["N", 0.1667, 0.3333, 0.405], ["N", 0.3333, 0.6667, 0.405], ["N", 0.3333, 0.1667, 0.405], ["N", 0.5, 0.5, 0.405], ["N", 0.6667, 0.8333, 0.405], ["N", 0.5, 0.0, 0.405], ["N", 0.6667, 0.3333, 0.405], ["N", 0.8333, 0.6667, 0.405], ["N", 0.8333, 0.1667, 0.405], ["Ga", 0.0, 0.5, 0.3646], ["Ga", 0.1667, 0.8333, 0.3646], ["Ga", 0.0, 0.0, 0.3646], ["Ga", 0.1667, 0.3333, 0.3646], ["Ga", 0.3333, 0.6667, 0.3646], ["Ga", 0.3333, 0.1667, 0.3646], ["Ga", 0.5, 0.5, 0.3646], ["Ga", 0.6667, 0.8333, 0.3646], ["Ga", 0.5, 0.0, 0.3646], ["Ga", 0.6667, 0.3333, 0.3646], ["Ga", 0.8333, 0.6667, 0.3646], ["Ga", 0.8333, 0.1667, 0.3646], ["N", 0.1667, 0.6667, 0.3514], ["N", 0.3333, 1.0, 0.3514], ["N", 0.1667, 0.1667, 0.3514], ["N", 0.3333, 0.5, 0.3514], ["N", 0.5, 0.8333, 0.3514], ["N", 0.5, 0.3333, 0.3514], ["N", 0.6667, 0.6667, 0.3514], ["N", 0.8333, 1.0, 0.3514], ["N", 0.6667, 0.1667, 0.3514], ["N", 0.8333, 0.5, 0.3514], ["N", 0.0, 0.8333, 0.3514], ["N", 1.0, 0.3333, 0.3514], ["H", 0.3333, 1.0, 0.3303], ["H", 0.1667, 0.1667, 0.3303], ["H", 0.3333, 0.5, 0.3303], ["H", 0.5, 0.8333, 0.3303], ["H", 0.6667, 0.6667, 0.3303], ["H", 0.6667, 0.1667, 0.3303], ["H", 0.8333, 0.5, 0.3303], ["H", 0.0, 0.8333, 0.3303], ["H", 1.0, 0.3333, 0.3303], ["Ga", 0.0049, 0.5004, 0.9999], ["Ga", 0.1734, 0.8367, 0.9967], ["Ga", 0.0023, 0.0004, 0.0004], ["Ga", 0.1708, 0.3302, 0.0013], ["Ga", 0.3351, 0.6675, 0.0009], ["Ga", 0.3405, 0.1635, 0.0018], ["Ga", 0.5023, 0.4976, 0.0021], ["Ga", 0.6671, 0.8297, 0.0016], ["Ga", 0.5047, 0.999, 0.0002], ["Ga", 0.6704, 0.3339, 0.0008], ["Ga", 0.8372, 0.6668, 0.0021], ["Ga", 0.8363, 0.166, 0.0015], ["N", 0.1683, 0.6676, 0.013], ["N", 0.3381, 0.9965, 0.0136], ["N", 0.1716, 0.1637, 0.0134], ["N", 0.3358, 0.5003, 0.0131], ["N", 0.502, 0.8323, 0.0139], ["N", 0.5037, 0.333, 0.0144], ["N", 0.6689, 0.6646, 0.0145], ["N", 0.8344, 0.9985, 0.0137], ["N", 0.6693, 0.1664, 0.0136], ["N", 0.8383, 0.4997, 0.0138], ["N", 0.0052, 0.835, 0.0124], ["N", 0.0035, 0.333, 0.0135], ["Ga", 0.1666, 0.6675, 0.0531], ["Ga", 0.3335, 0.9985, 0.0535], ["Ga", 0.1673, 0.1661, 0.0538], ["Ga", 0.3336, 0.5004, 0.0538], ["Ga", 0.5001, 0.8335, 0.0539], ["Ga", 0.5006, 0.3332, 0.0542], ["Ga", 0.6671, 0.6665, 0.0544], ["Ga", 0.8336, 0.9998, 0.0539], ["Ga", 0.6666, 0.1664, 0.0538], ["Ga", 0.8342, 0.4997, 0.0539], ["Ga", 0.0019, 0.834, 0.0532], ["Ga", 0.0003, 0.3339, 0.0538], ["N", 0.0, 0.5, 0.0668], ["N", 0.1667, 0.8333, 0.0668], ["N", 0.0, 0.0, 0.0668], ["N", 0.1667, 0.3333, 0.0668], ["N", 0.3333, 0.6667, 0.0668], ["N", 0.3333, 0.1667, 0.0668], ["N", 0.5, 0.5, 0.0668], ["N", 0.6667, 0.8333, 0.0668], ["N", 0.5, 0.0, 0.0668], ["N", 0.6667, 0.3333, 0.0668], ["N", 0.8333, 0.6667, 0.0668], ["N", 0.8333, 0.1667, 0.0668], ["Ga", 0.0, 0.5, 0.1072], ["Ga", 0.1667, 0.8333, 0.1072], ["Ga", 0.0, 0.0, 0.1072], ["Ga", 0.1667, 0.3333, 0.1072], ["Ga", 0.3333, 0.6667, 0.1072], ["Ga", 0.3333, 0.1667, 0.1072], ["Ga", 0.5, 0.5, 0.1072], ["Ga", 0.6667, 0.8333, 0.1072], ["Ga", 0.5, 0.0, 0.1072], ["Ga", 0.6667, 0.3333, 0.1072], ["Ga", 0.8333, 0.6667, 0.1072], ["Ga", 0.8333, 0.1667, 0.1072], ["N", 0.1667, 0.6667, 0.1204], ["N", 0.3333, 1.0, 0.1204], ["N", 0.1667, 0.1667, 0.1204], ["N", 0.3333, 0.5, 0.1204], ["N", 0.5, 0.8333, 0.1204], ["N", 0.5, 0.3333, 0.1204], ["N", 0.6667, 0.6667, 0.1204], ["N", 0.8333, 1.0, 0.1204], ["N", 0.6667, 0.1667, 0.1204], ["N", 0.8333, 0.5, 0.1204], ["N", 0.0, 0.8333, 0.1204], ["N", 1.0, 0.3333, 0.1204], ["Ga", 0.1667, 0.6667, 0.1608], ["Ga", 0.3333, 1.0, 0.1608], ["Ga", 0.1667, 0.1667, 0.1608], ["Ga", 0.3333, 0.5, 0.1608], ["Ga", 0.5, 0.8333, 0.1608], ["Ga", 0.5, 0.3333, 0.1608], ["Ga", 0.6667, 0.6667, 0.1608], ["Ga", 0.8333, 1.0, 0.1608], ["Ga", 0.6667, 0.1667, 0.1608], ["Ga", 0.8333, 0.5, 0.1608], ["Ga", 0.0, 0.8333, 0.1608], ["Ga", 1.0, 0.3333, 0.1608], ["N", 0.0, 0.5, 0.174], ["N", 0.1667, 0.8333, 0.174], ["N", 0.0, 0.0, 0.174], ["N", 0.1667, 0.3333, 0.174], ["N", 0.3333, 0.6667, 0.174], ["N", 0.3333, 0.1667, 0.174], ["N", 0.5, 0.5, 0.174], ["N", 0.6667, 0.8333, 0.174], ["N", 0.5, 0.0, 0.174], ["N", 0.6667, 0.3333, 0.174], ["N", 0.8333, 0.6667, 0.174], ["N", 0.8333, 0.1667, 0.174], ["Ga", 0.0, 0.5, 0.2144], ["Ga", 0.1667, 0.8333, 0.2144], ["Ga", 0.0, 0.0, 0.2144], ["Ga", 0.1667, 0.3333, 0.2144], ["Ga", 0.3333, 0.6667, 0.2144], ["Ga", 0.3333, 0.1667, 0.2144], ["Ga", 0.5, 0.5, 0.2144], ["Ga", 0.6667, 0.8333, 0.2144], ["Ga", 0.5, 0.0, 0.2144], ["Ga", 0.6667, 0.3333, 0.2144], ["Ga", 0.8333, 0.6667, 0.2144], ["Ga", 0.8333, 0.1667, 0.2144], ["N", 0.1667, 0.6667, 0.2276], ["N", 0.3333, 1.0, 0.2276], ["N", 0.1667, 0.1667, 0.2276], ["N", 0.3333, 0.5, 0.2276], ["N", 0.5, 0.8333, 0.2276], ["N", 0.5, 0.3333, 0.2276], ["N", 0.6667, 0.6667, 0.2276], ["N", 0.8333, 1.0, 0.2276], ["N", 0.6667, 0.1667, 0.2276], ["N", 0.8333, 0.5, 0.2276], ["N", 0.0, 0.8333, 0.2276], ["N", 1.0, 0.3333, 0.2276], ["H", 0.3333, 1.0, 0.2486], ["H", 0.1667, 0.1667, 0.2486], ["H", 0.3333, 0.5, 0.2486], ["H", 0.5, 0.8333, 0.2486], ["H", 0.6667, 0.6667, 0.2486], ["H", 0.6667, 0.1667, 0.2486], ["H", 0.8333, 0.5, 0.2486], ["H", 0.0, 0.8333, 0.2486], ["H", 1.0, 0.3333, 0.2486], ["O", 0.5258, 0.3882, 0.7643], ["O", 0.1437, 0.6776, 0.8053], ["N", 0.8639, 0.5379, 0.675], ["O", 0.5974, 0.0436, 0.8662], ["Ga", 0.8215, 0.6847, 0.7911], ["O", 0.8115, 0.6412, 0.9637], ["N", 0.8182, 0.1555, 0.6196], ["N", 0.009, 0.5061, 0.9592], ["N", 0.689, 0.3725, 0.8681], ["O", 0.7558, 0.4594, 0.7261], ["O", 0.8581, 0.6656, 0.6178], ["Ga", 0.4828, 0.642, 0.6298], ["Ga", 0.4698, 0.7679, 0.8328], ["N", 0.8651, 0.5583, 0.7748], ["O", 0.688, 0.6389, 0.6969], ["Ga", 0.2726, 0.3991, 0.8379], ["O", 0.4867, 0.3366, 0.9106], ["Ga", 0.972, 0.4515, 0.6923], ["O", 0.2363, 0.3565, 0.7575], ["Ga", 0.8314, 0.9617, 0.7846], ["N", 0.7952, 0.9548, 0.9083], ["O", 0.4365, 0.0263, 0.9113], ["O", 0.8669, 0.3961, 0.8204], ["Ga", 0.8169, 0.9598, 0.9454], ["Ga", 0.8403, 0.136, 0.8997], ["Ga", 0.638, 0.4911, 0.891], ["Ga", 0.6795, 0.1765, 0.946], ["Al", 0.9199, 0.5935, 0.7385], ["Ga", 0.6738, 0.3663, 0.7591], ["Ga", 0.9577, 0.7416, 0.6881], ["O", 0.1465, 0.81, 0.7032], ["N", 0.3953, 0.3425, 0.8203], ["Ga", 0.9707, 0.3435, 0.8417], ["Al", 0.3262, 0.203, 0.8909], ["O", 0.5001, 0.8019, 0.9114], ["O", 0.1563, 0.8736, 0.6146], ["Ga", 0.3893, 0.1677, 0.8305], ["Ga", 0.3227, 0.9934, 0.6344], ["N", 0.0291, 0.2467, 0.9162], ["O", 0.8896, 0.2644, 0.7107], ["Ga", 0.85, 0.5063, 0.6349], ["Al", 0.304, 0.8723, 0.6856], ["O", 0.327, 0.65, 0.6161], ["O", 0.6936, 0.188, 0.6675], ["O", 0.5802, 0.2197, 0.8174], ["O", 0.5906, 0.7673, 0.7242], ["O", 0.9508, 0.1429, 0.6643], ["Ga", 0.3576, 0.3222, 0.7804], ["O", 0.2075, 0.1301, 0.7774], ["Ga", 0.1127, 0.1651, 0.7483], ["O", 0.2976, 0.5396, 0.7155], ["Ga", 0.3499, 0.1977, 0.6916], ["O", 0.9863, 0.0152, 0.9622], ["Ga", 0.739, 0.7359, 0.7339], ["Al", 0.1912, 0.5941, 0.8793], ["Ga", 0.0032, 0.312, 0.6359], ["N", 0.2535, 0.2737, 0.6706], ["O", 0.1565, 0.315, 0.9636], ["Al", 0.6667, 0.1758, 0.6323], ["O", 0.4208, 0.1581, 0.8681], ["O", 0.2238, 0.4558, 0.8728], ["Al", 0.8408, 0.5076, 0.9488], ["O", 0.3782, 0.1627, 0.9646], ["Ga", 0.6543, 0.1219, 0.7965], ["Ga", 0.018, 0.3445, 0.9468], ["Ga", 0.1761, 0.6154, 0.6395], ["O", 0.638, 0.8382, 0.8561], ["O", 0.0182, 0.3998, 0.7683], ["Ga", 0.4388, 0.8945, 0.8877], ["Ga", 0.5078, 0.3279, 0.9481], ["Al", 0.7093, 0.3906, 0.8304], ["N", 0.9888, 0.8946, 0.667], ["Ga", 0.8445, 0.4139, 0.8905], ["O", 0.1903, 0.8771, 0.7656], ["O", 0.6948, 0.3409, 0.6191], ["N", 0.2428, 0.9869, 0.8234], ["Al", 0.6858, 0.473, 0.6943], ["Ga", 0.3167, 0.3135, 0.6326], ["Ga", 0.7929, 0.1224, 0.6843], ["Ga", 0.987, 0.512, 0.7926], ["N", 0.0037, 0.4924, 0.6198], ["O", 0.2211, 0.234, 0.8681], ["Al", 0.5432, 0.5257, 0.8312], ["Ga", 0.9899, 0.8463, 0.6308], ["O", 0.7129, 0.9275, 0.6719], ["Ga", 0.6481, 0.7849, 0.893], ["Al", 0.2725, 0.7813, 0.7797], ["Ga", 0.0752, 0.085, 0.6788], ["Al", 0.0984, 0.2738, 0.8807], ["N", 0.475, 0.4768, 0.6195], ["O", 0.723, 0.758, 0.7722], ["O", 0.4154, 0.8512, 0.7067], ["N", 0.9092, 0.1769, 0.8622], ["Ga", 0.1196, 0.9093, 0.7307], ["Ga", 0.262, 0.8378, 0.8321], ["Al", 0.1418, 0.9649, 0.7928], ["Ga", 0.6082, 0.7482, 0.6857], ["O", 0.5628, 0.5589, 0.8665], ["Ga", 0.868, 0.2284, 0.75], ["O", 0.8405, 0.1721, 0.9621], ["Ga", 0.1789, 0.4887, 0.747], ["O", 0.9544, 0.8798, 0.7977], ["O", 0.3207, 0.1563, 0.6182], ["Al", 0.181, 0.6758, 0.9462], ["N", 0.6799, 0.3381, 0.9611], ["O", 0.0426, 0.5482, 0.7253], ["N", 0.3242, 0.7617, 0.86], ["O", 0.1517, 0.31, 0.6167], ["O", 0.8208, 0.531, 0.9139], ["N", 0.7387, 0.2278, 0.9092], ["O", 0.2637, 0.7954, 0.653], ["O", 0.5489, 0.997, 0.9617], ["N", 0.1099, 0.4576, 0.6664], ["Ga", 0.1158, 0.1602, 0.9376], ["Al", 0.505, 0.8244, 0.9477], ["Ga", 0.2687, 0.4527, 0.6813], ["O", 0.3101, 0.6809, 0.7573], ["O", 0.4996, 0.0388, 0.6185], ["O", 0.0078, 0.4841, 0.8706], ["O", 0.7055, 0.5487, 0.8193], ["N", 0.7042, 0.2166, 0.7641], ["N", 0.2151, 0.0988, 0.9186], ["O", 0.9419, 0.968, 0.6146], ["N", 0.6562, 0.8072, 0.9623], ["N", 0.9204, 0.0904, 0.7557], ["Al", 0.6635, 0.6502, 0.95], ["O", 0.5199, 0.4924, 0.9634], ["Al", 0.7353, 0.0248, 0.8479], ["O", 0.4442, 0.6253, 0.6678], ["N", 0.9229, 0.7602, 0.7283], ["Al", 0.4097, 0.72, 0.7258], ["O", 0.1936, 0.6533, 0.9119], ["O", 0.6586, 0.6475, 0.9142], ["Ga", 0.2834, 0.9995, 0.9373], ["O", 0.3428, 0.6918, 0.9623], ["N", 0.1926, 0.8374, 0.9585], ["O", 0.5263, 0.3292, 0.6935], ["O", 0.1191, 0.3803, 0.8208], ["Al", 0.5818, 0.1825, 0.883], ["O", 0.411, 0.8585, 0.8056], ["N", 0.1694, 0.0936, 0.7164], ["O", 0.4348, 0.5959, 0.8225], ["N", 0.7269, 0.0132, 0.8101], ["O", 0.3441, 0.0423, 0.6723], ["Ga", 0.8035, 0.9843, 0.6352], ["O", 0.6444, 0.8153, 0.6187]]}, "structure_after_r2scan": {"lattice_angstrom": [[9.567, 5.524, 0.0], [-9.567, 5.524, 0.0], [0.0, 0.0, 48.464]], "sites_fractional": [["Ga", 0.0011, 0.502, 0.5801], ["Ga", 0.1643, 0.8387, 0.577], ["Ga", 0.9938, 0.0027, 0.5769], ["Ga", 0.1654, 0.3348, 0.5782], ["Ga", 0.3303, 0.666, 0.5778], ["Ga", 0.3319, 0.1664, 0.5792], ["Ga", 0.4965, 0.4958, 0.5805], ["Ga", 0.6652, 0.8332, 0.5794], ["Ga", 0.5013, 0.0053, 0.5793], ["Ga", 0.669, 0.3383, 0.5795], ["Ga", 0.8333, 0.668, 0.5787], ["Ga", 0.833, 0.1682, 0.5797], ["N", 0.1653, 0.6707, 0.5659], ["N", 0.335, 0.0025, 0.5655], ["N", 0.1656, 0.1667, 0.5656], ["N", 0.3318, 0.5003, 0.5649], ["N", 0.499, 0.8365, 0.5665], ["N", 0.5002, 0.3321, 0.5661], ["N", 0.6648, 0.6658, 0.5666], ["N", 0.8265, 0.0005, 0.5648], ["N", 0.667, 0.1704, 0.566], ["N", 0.8345, 0.5026, 0.5658], ["N", 0.9963, 0.8356, 0.5648], ["N", 0.9988, 0.3348, 0.5656], ["Ga", 0.1662, 0.6666, 0.5255], ["Ga", 0.3343, 0.0009, 0.5253], ["Ga", 0.167, 0.167, 0.5253], ["Ga", 0.3333, 0.4997, 0.5253], ["Ga", 0.5002, 0.8342, 0.5258], ["Ga", 0.5004, 0.3335, 0.5259], ["Ga", 0.6662, 0.6663, 0.526], ["Ga", 0.8318, 0.0001, 0.5251], ["Ga", 0.667, 0.1674, 0.5258], ["Ga", 0.8336, 0.5001, 0.5257], ["Ga", 0.999, 0.8332, 0.5249], ["Ga", 0.9997, 0.3334, 0.5256], ["N", 0.0, 0.5, 0.5121], ["N", 0.1667, 0.8333, 0.5121], ["N", 0.0, 0.0, 0.5121], ["N", 0.1667, 0.3333, 0.5121], ["N", 0.3333, 0.6667, 0.5121], ["N", 0.3333, 0.1667, 0.5121], ["N", 0.5, 0.5, 0.5121], ["N", 0.6667, 0.8333, 0.5121], ["N", 0.5, 0.0, 0.5121], ["N", 0.6667, 0.3333, 0.5121], ["N", 0.8333, 0.6667, 0.5121], ["N", 0.8333, 0.1667, 0.5121], ["Ga", 0.0, 0.5, 0.4718], ["Ga", 0.1667, 0.8333, 0.4718], ["Ga", 0.0, 0.0, 0.4718], ["Ga", 0.1667, 0.3333, 0.4718], ["Ga", 0.3333, 0.6667, 0.4718], ["Ga", 0.3333, 0.1667, 0.4718], ["Ga", 0.5, 0.5, 0.4718], ["Ga", 0.6667, 0.8333, 0.4718], ["Ga", 0.5, 0.0, 0.4718], ["Ga", 0.6667, 0.3333, 0.4718], ["Ga", 0.8333, 0.6667, 0.4718], ["Ga", 0.8333, 0.1667, 0.4718], ["N", 0.1667, 0.6667, 0.4585], ["N", 0.3333, 1.0, 0.4585], ["N", 0.1667, 0.1667, 0.4585], ["N", 0.3333, 0.5, 0.4585], ["N", 0.5, 0.8333, 0.4585], ["N", 0.5, 0.3333, 0.4585], ["N", 0.6667, 0.6667, 0.4585], ["N", 0.8333, 1.0, 0.4585], ["N", 0.6667, 0.1667, 0.4585], ["N", 0.8333, 0.5, 0.4585], ["N", 0.0, 0.8333, 0.4585], ["N", 1.0, 0.3333, 0.4585], ["Ga", 0.1667, 0.6667, 0.4182], ["Ga", 0.3333, 1.0, 0.4182], ["Ga", 0.1667, 0.1667, 0.4182], ["Ga", 0.3333, 0.5, 0.4182], ["Ga", 0.5, 0.8333, 0.4182], ["Ga", 0.5, 0.3333, 0.4182], ["Ga", 0.6667, 0.6667, 0.4182], ["Ga", 0.8333, 1.0, 0.4182], ["Ga", 0.6667, 0.1667, 0.4182], ["Ga", 0.8333, 0.5, 0.4182], ["Ga", 0.0, 0.8333, 0.4182], ["Ga", 1.0, 0.3333, 0.4182], ["N", 0.0, 0.5, 0.405], ["N", 0.1667, 0.8333, 0.405], ["N", 0.0, 0.0, 0.405], ["N", 0.1667, 0.3333, 0.405], ["N", 0.3333, 0.6667, 0.405], ["N", 0.3333, 0.1667, 0.405], ["N", 0.5, 0.5, 0.405], ["N", 0.6667, 0.8333, 0.405], ["N", 0.5, 0.0, 0.405], ["N", 0.6667, 0.3333, 0.405], ["N", 0.8333, 0.6667, 0.405], ["N", 0.8333, 0.1667, 0.405], ["Ga", 0.0, 0.5, 0.3646], ["Ga", 0.1667, 0.8333, 0.3646], ["Ga", 0.0, 0.0, 0.3646], ["Ga", 0.1667, 0.3333, 0.3646], ["Ga", 0.3333, 0.6667, 0.3646], ["Ga", 0.3333, 0.1667, 0.3646], ["Ga", 0.5, 0.5, 0.3646], ["Ga", 0.6667, 0.8333, 0.3646], ["Ga", 0.5, 0.0, 0.3646], ["Ga", 0.6667, 0.3333, 0.3646], ["Ga", 0.8333, 0.6667, 0.3646], ["Ga", 0.8333, 0.1667, 0.3646], ["N", 0.1667, 0.6667, 0.3514], ["N", 0.3333, 1.0, 0.3514], ["N", 0.1667, 0.1667, 0.3514], ["N", 0.3333, 0.5, 0.3514], ["N", 0.5, 0.8333, 0.3514], ["N", 0.5, 0.3333, 0.3514], ["N", 0.6667, 0.6667, 0.3514], ["N", 0.8333, 1.0, 0.3514], ["N", 0.6667, 0.1667, 0.3514], ["N", 0.8333, 0.5, 0.3514], ["N", 0.0, 0.8333, 0.3514], ["N", 1.0, 0.3333, 0.3514], ["H", 0.3333, 1.0, 0.3303], ["H", 0.1667, 0.1667, 0.3303], ["H", 0.3333, 0.5, 0.3303], ["H", 0.5, 0.8333, 0.3303], ["H", 0.6667, 0.6667, 0.3303], ["H", 0.6667, 0.1667, 0.3303], ["H", 0.8333, 0.5, 0.3303], ["H", 0.0, 0.8333, 0.3303], ["H", 1.0, 0.3333, 0.3303], ["Ga", 0.0036, 0.5002, 0.9994], ["Ga", 0.1721, 0.8363, 0.9963], ["Ga", 0.9992, 0.9997, 0.9996], ["Ga", 0.1688, 0.3297, 0.0007], ["Ga", 0.3342, 0.6675, 0.0001], ["Ga", 0.3384, 0.162, 0.0013], ["Ga", 0.4993, 0.4955, 0.0021], ["Ga", 0.6667, 0.8299, 0.0007], ["Ga", 0.504, 0.9982, 0.9995], ["Ga", 0.668, 0.3325, 0.0001], ["Ga", 0.835, 0.6655, 0.0018], ["Ga", 0.8353, 0.1675, 0.0009], ["N", 0.1676, 0.6674, 0.0127], ["N", 0.3375, 0.9959, 0.0133], ["N", 0.1694, 0.1625, 0.0129], ["N", 0.3339, 0.4998, 0.0129], ["N", 0.5014, 0.8318, 0.0135], ["N", 0.5018, 0.3314, 0.0143], ["N", 0.667, 0.6639, 0.0142], ["N", 0.8331, 0.9991, 0.0132], ["N", 0.6675, 0.1658, 0.0133], ["N", 0.8364, 0.4987, 0.0135], ["N", 0.0029, 0.8345, 0.0121], ["N", 0.0029, 0.3335, 0.0135], ["Ga", 0.1665, 0.6673, 0.0529], ["Ga", 0.3336, 0.9985, 0.0533], ["Ga", 0.167, 0.1659, 0.0535], ["Ga", 0.3332, 0.5005, 0.0536], ["Ga", 0.5, 0.8335, 0.0536], ["Ga", 0.5005, 0.3329, 0.0541], ["Ga", 0.6669, 0.6666, 0.0541], ["Ga", 0.8333, 1.0, 0.0536], ["Ga", 0.6662, 0.1663, 0.0535], ["Ga", 0.8339, 0.4995, 0.0536], ["Ga", 0.0015, 0.834, 0.0529], ["Ga", 0.0003, 0.334, 0.0536], ["N", 0.0, 0.5, 0.0668], ["N", 0.1667, 0.8333, 0.0668], ["N", 0.0, 0.0, 0.0668], ["N", 0.1667, 0.3333, 0.0668], ["N", 0.3333, 0.6667, 0.0668], ["N", 0.3333, 0.1667, 0.0668], ["N", 0.5, 0.5, 0.0668], ["N", 0.6667, 0.8333, 0.0668], ["N", 0.5, 0.0, 0.0668], ["N", 0.6667, 0.3333, 0.0668], ["N", 0.8333, 0.6667, 0.0668], ["N", 0.8333, 0.1667, 0.0668], ["Ga", 0.0, 0.5, 0.1072], ["Ga", 0.1667, 0.8333, 0.1072], ["Ga", 0.0, 0.0, 0.1072], ["Ga", 0.1667, 0.3333, 0.1072], ["Ga", 0.3333, 0.6667, 0.1072], ["Ga", 0.3333, 0.1667, 0.1072], ["Ga", 0.5, 0.5, 0.1072], ["Ga", 0.6667, 0.8333, 0.1072], ["Ga", 0.5, 0.0, 0.1072], ["Ga", 0.6667, 0.3333, 0.1072], ["Ga", 0.8333, 0.6667, 0.1072], ["Ga", 0.8333, 0.1667, 0.1072], ["N", 0.1667, 0.6667, 0.1204], ["N", 0.3333, 1.0, 0.1204], ["N", 0.1667, 0.1667, 0.1204], ["N", 0.3333, 0.5, 0.1204], ["N", 0.5, 0.8333, 0.1204], ["N", 0.5, 0.3333, 0.1204], ["N", 0.6667, 0.6667, 0.1204], ["N", 0.8333, 1.0, 0.1204], ["N", 0.6667, 0.1667, 0.1204], ["N", 0.8333, 0.5, 0.1204], ["N", 0.0, 0.8333, 0.1204], ["N", 1.0, 0.3333, 0.1204], ["Ga", 0.1667, 0.6667, 0.1608], ["Ga", 0.3333, 1.0, 0.1608], ["Ga", 0.1667, 0.1667, 0.1608], ["Ga", 0.3333, 0.5, 0.1608], ["Ga", 0.5, 0.8333, 0.1608], ["Ga", 0.5, 0.3333, 0.1608], ["Ga", 0.6667, 0.6667, 0.1608], ["Ga", 0.8333, 1.0, 0.1608], ["Ga", 0.6667, 0.1667, 0.1608], ["Ga", 0.8333, 0.5, 0.1608], ["Ga", 0.0, 0.8333, 0.1608], ["Ga", 1.0, 0.3333, 0.1608], ["N", 0.0, 0.5, 0.174], ["N", 0.1667, 0.8333, 0.174], ["N", 0.0, 0.0, 0.174], ["N", 0.1667, 0.3333, 0.174], ["N", 0.3333, 0.6667, 0.174], ["N", 0.3333, 0.1667, 0.174], ["N", 0.5, 0.5, 0.174], ["N", 0.6667, 0.8333, 0.174], ["N", 0.5, 0.0, 0.174], ["N", 0.6667, 0.3333, 0.174], ["N", 0.8333, 0.6667, 0.174], ["N", 0.8333, 0.1667, 0.174], ["Ga", 0.0, 0.5, 0.2144], ["Ga", 0.1667, 0.8333, 0.2144], ["Ga", 0.0, 0.0, 0.2144], ["Ga", 0.1667, 0.3333, 0.2144], ["Ga", 0.3333, 0.6667, 0.2144], ["Ga", 0.3333, 0.1667, 0.2144], ["Ga", 0.5, 0.5, 0.2144], ["Ga", 0.6667, 0.8333, 0.2144], ["Ga", 0.5, 0.0, 0.2144], ["Ga", 0.6667, 0.3333, 0.2144], ["Ga", 0.8333, 0.6667, 0.2144], ["Ga", 0.8333, 0.1667, 0.2144], ["N", 0.1667, 0.6667, 0.2276], ["N", 0.3333, 1.0, 0.2276], ["N", 0.1667, 0.1667, 0.2276], ["N", 0.3333, 0.5, 0.2276], ["N", 0.5, 0.8333, 0.2276], ["N", 0.5, 0.3333, 0.2276], ["N", 0.6667, 0.6667, 0.2276], ["N", 0.8333, 1.0, 0.2276], ["N", 0.6667, 0.1667, 0.2276], ["N", 0.8333, 0.5, 0.2276], ["N", 0.0, 0.8333, 0.2276], ["N", 1.0, 0.3333, 0.2276], ["H", 0.3333, 1.0, 0.2486], ["H", 0.1667, 0.1667, 0.2486], ["H", 0.3333, 0.5, 0.2486], ["H", 0.5, 0.8333, 0.2486], ["H", 0.6667, 0.6667, 0.2486], ["H", 0.6667, 0.1667, 0.2486], ["H", 0.8333, 0.5, 0.2486], ["H", 0.0, 0.8333, 0.2486], ["H", 1.0, 0.3333, 0.2486], ["O", 0.5226, 0.3869, 0.7631], ["O", 0.1396, 0.6825, 0.8045], ["N", 0.8729, 0.5498, 0.6743], ["O", 0.5881, 0.0403, 0.865], ["Ga", 0.8213, 0.6913, 0.7911], ["O", 0.805, 0.6375, 0.9634], ["N", 0.8248, 0.1627, 0.6191], ["N", 0.007, 0.5077, 0.9587], ["N", 0.6821, 0.3707, 0.8677], ["O", 0.7586, 0.4745, 0.7256], ["O", 0.8662, 0.6732, 0.6172], ["Ga", 0.4895, 0.6512, 0.6297], ["Ga", 0.4584, 0.7652, 0.8328], ["N", 0.863, 0.5638, 0.7743], ["O", 0.7016, 0.6564, 0.6951], ["Ga", 0.2673, 0.3983, 0.8373], ["O", 0.4802, 0.3345, 0.9099], ["Ga", 0.98, 0.4639, 0.6921], ["O", 0.2399, 0.3649, 0.7572], ["Ga", 0.8335, 0.9702, 0.7839], ["N", 0.7944, 0.9415, 0.9047], ["O", 0.4284, 0.0212, 0.9107], ["O", 0.8617, 0.3961, 0.8195], ["Ga", 0.8165, 0.9325, 0.9414], ["Ga", 0.8333, 0.1259, 0.8991], ["Ga", 0.6369, 0.49, 0.8912], ["Ga", 0.6777, 0.1763, 0.9455], ["Al", 0.9238, 0.605, 0.7383], ["Ga", 0.6793, 0.3786, 0.7588], ["Ga", 0.9627, 0.7534, 0.688], ["O", 0.1535, 0.8235, 0.7025], ["N", 0.396, 0.3469, 0.8206], ["Ga", 0.9644, 0.3417, 0.8409], ["Al", 0.3189, 0.1997, 0.8903], ["O", 0.5003, 0.7996, 0.9101], ["O", 0.1626, 0.885, 0.614], ["Ga", 0.3882, 0.17, 0.83], ["Ga", 0.3293, 0.0033, 0.6343], ["N", 0.0214, 0.2428, 0.9156], ["O", 0.8998, 0.2762, 0.7102], ["Ga", 0.8581, 0.5145, 0.6348], ["Al", 0.311, 0.8838, 0.6852], ["O", 0.3331, 0.6586, 0.6159], ["O", 0.706, 0.2016, 0.6669], ["O", 0.5778, 0.2232, 0.8162], ["O", 0.5932, 0.7721, 0.7238], ["O", 0.9581, 0.1514, 0.6637], ["Ga", 0.3593, 0.3276, 0.7805], ["O", 0.2077, 0.1365, 0.7771], ["Ga", 0.1155, 0.1735, 0.7479], ["O", 0.3013, 0.549, 0.7153], ["Ga", 0.3588, 0.2111, 0.6913], ["O", 0.9802, 0.0125, 0.9611], ["Ga", 0.7456, 0.7471, 0.7335], ["Al", 0.1834, 0.5925, 0.8789], ["Ga", 0.0104, 0.3213, 0.6358], ["N", 0.2596, 0.2837, 0.6702], ["O", 0.152, 0.3144, 0.9631], ["Al", 0.6743, 0.1843, 0.632], ["O", 0.4147, 0.1562, 0.8677], ["O", 0.2173, 0.4553, 0.8723], ["Al", 0.8375, 0.5064, 0.9483], ["O", 0.3723, 0.1599, 0.964], ["Ga", 0.66, 0.1347, 0.7951], ["Ga", 0.0111, 0.3419, 0.9465], ["Ga", 0.183, 0.6244, 0.6396], ["O", 0.6301, 0.8387, 0.8537], ["O", 0.0201, 0.4084, 0.7675], ["Ga", 0.4331, 0.8902, 0.8872], ["Ga", 0.5015, 0.3238, 0.9474], ["Al", 0.705, 0.3924, 0.8299], ["N", 0.9932, 0.9052, 0.6664], ["Ga", 0.8371, 0.4061, 0.89], ["O", 0.1929, 0.885, 0.7652], ["O", 0.7032, 0.3489, 0.6183], ["N", 0.2415, 0.9904, 0.8228], ["Al", 0.6949, 0.488, 0.6933], ["Ga", 0.3233, 0.3228, 0.6326], ["Ga", 0.8022, 0.1336, 0.6843], ["Ga", 0.9841, 0.5156, 0.7923], ["N", 0.0112, 0.5006, 0.6193], ["O", 0.2154, 0.2336, 0.8678], ["Al", 0.5427, 0.5316, 0.8317], ["Ga", 0.9959, 0.8544, 0.6306], ["O", 0.7177, 0.9387, 0.6718], ["Ga", 0.6397, 0.7686, 0.8898], ["Al", 0.2721, 0.7876, 0.7797], ["Ga", 0.0834, 0.0954, 0.6787], ["Al", 0.0918, 0.2728, 0.8802], ["N", 0.4792, 0.4857, 0.6188], ["O", 0.7235, 0.7639, 0.7717], ["O", 0.423, 0.8603, 0.7056], ["N", 0.9026, 0.1754, 0.8617], ["Ga", 0.1263, 0.9206, 0.7304], ["Ga", 0.2567, 0.84, 0.8319], ["Al", 0.1414, 0.9709, 0.7923], ["Ga", 0.6134, 0.7591, 0.6855], ["O", 0.5798, 0.581, 0.8667], ["Ga", 0.8723, 0.2373, 0.7494], ["O", 0.8404, 0.1871, 0.9624], ["Ga", 0.1841, 0.4979, 0.7471], ["O", 0.9546, 0.8866, 0.7968], ["O", 0.3273, 0.1658, 0.6179], ["Al", 0.1784, 0.6757, 0.9457], ["N", 0.6747, 0.3371, 0.9603], ["O", 0.0465, 0.5609, 0.725], ["N", 0.3153, 0.7591, 0.8596], ["O", 0.1572, 0.3175, 0.6163], ["O", 0.8165, 0.5256, 0.9135], ["N", 0.7307, 0.2193, 0.9082], ["O", 0.2698, 0.8065, 0.6525], ["O", 0.5479, 0.9951, 0.9609], ["N", 0.1169, 0.4673, 0.6661], ["Ga", 0.1121, 0.161, 0.937], ["Al", 0.5043, 0.8234, 0.9464], ["Ga", 0.2754, 0.4623, 0.6813], ["O", 0.3126, 0.691, 0.7568], ["O", 0.5062, 0.0486, 0.618], ["O", 0.0004, 0.4823, 0.87], ["O", 0.7028, 0.5518, 0.8189], ["N", 0.7054, 0.2244, 0.762], ["N", 0.2063, 0.0934, 0.9178], ["O", 0.9465, 0.9743, 0.614], ["N", 0.6534, 0.8022, 0.9613], ["N", 0.9213, 0.0954, 0.754], ["Al", 0.6534, 0.6405, 0.9502], ["O", 0.5104, 0.4852, 0.9634], ["Al", 0.7286, 0.0257, 0.8464], ["O", 0.4501, 0.634, 0.6675], ["N", 0.9294, 0.7729, 0.7279], ["Al", 0.4136, 0.7295, 0.7255], ["O", 0.1905, 0.6543, 0.9115], ["O", 0.6524, 0.6404, 0.9148], ["Ga", 0.2781, 0.9974, 0.9366], ["O", 0.3417, 0.6925, 0.9615], ["N", 0.1889, 0.8365, 0.9581], ["O", 0.5345, 0.3464, 0.6901], ["O", 0.1129, 0.3772, 0.8202], ["Al", 0.5739, 0.1777, 0.8824], ["O", 0.4069, 0.8584, 0.806], ["N", 0.1766, 0.1051, 0.7158], ["O", 0.4272, 0.5935, 0.8233], ["N", 0.7317, 0.0259, 0.8086], ["O", 0.3521, 0.0543, 0.672], ["Ga", 0.8125, 0.9944, 0.6356], ["O", 0.651, 0.8232, 0.6184]]}, "definitions": "The barrier for holes is the channel's valence edge less the insulator's, and that for electrons is the insulator's conduction edge less the channel's. By our own rule, the glass's valence edge passes over one filled level for every 20 anions, which in oxides usually puts it 0.2 to 0.7 eV under the highest, and with nitrogen can put it further. Its conduction edge passes over up to as many empty levels that are spread over fewer than ten atoms.", "run_times": ["r²SCAN and HSE06 on the channel's crystal (4 atoms): 11 s on 16 vCPUs (Intel Xeon).", "melt, quench and vibrations of the glass with PET-MAD, 6 runs (129 atoms): 3,050 to 4,004 s each on 4 vCPUs (AMD EPYC).", "r²SCAN relaxation of the glass in the DFT code, 6 runs (129 atoms): 147 to 541 s each on 16 vCPUs (AMD EPYC, Intel Xeon).", "levels of the glass in the DFT code, once with HSE06 and twice with dielectric-dependent PBE0, 6 runs (129 atoms): 323 to 1,130 s each on 16 vCPUs (AMD EPYC, Intel Xeon).", "melt and quench of the insulator on the channel with PET-MAD, 10 runs (314 atoms): 800 to 1,915 s each on 16 vCPUs (AMD EPYC, Intel Xeon).", "r²SCAN relaxation of the stack in the DFT code, 10 runs (404 atoms): 433 to 1,512 s each on 16 vCPUs (Intel Xeon)."]}